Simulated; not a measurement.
{"formula": "KPbBrF2", "space_group": "Cmcm", "property": "relaxed structure and formation energy", "method": {"name": "r²SCAN", "program": "dft", "known_error": "On oxides and halides in our tests, it missed measured formation enthalpies by 0.07 eV per atom and volumes by 1% on average. Its competing phases and elements may have used any of our builds. Put on one zero, their energies agreed within 0.13 meV per atom in nine of ten, but about one magnetic run in fifty ended in another state."}, "notes": ["A learned potential took the relaxation's first steps, and DFT finished it. No distortion of lower symmetry was looked for, except any that an order of spins or orbitals brings, so the crystal may be unstable against one.", "The values with spin–orbit coupling rest on a further run, with no atom moved. All the others leave it out. In our tests on four compounds of Pb, formation energies lay 0.12 eV per atom below measured enthalpies on average without the coupling, and 0.03 below with it.", "The hull is built from a list of measured and predicted phases of these elements, in the same method. Most of those were relaxed by a learned potential and then loosely by DFT, which in a few left the potential's cell as it was.", "Without spin–orbit coupling, which lowers free atoms of Tl, Pb, Bi and Po, the cohesive energy is too high.", "The formation energy is relative to bcc K, fcc Pb, solid Br₂ and F₂ molecules.", "Our list of phases has no other structure of this formula, so none was compared.", "Without spin–orbit coupling, the gap in r²SCAN of a halide of Tl or Pb is typically about 10% too narrow.", "With spin–orbit coupling a gap in r²SCAN is usually too narrow, so it needn't be nearer the real one than the gap without."], "values": {"formation_energy_eV_per_atom": -2.351, "energy_above_hull_meV_per_atom": 0, "cohesive_energy_eV_per_atom": 3.7, "band_gap_eV": 4.61, "gap_is_direct": false, "least_direct_gap_eV": 4.75, "density_g_per_cm3": 5.34, "volume_Å3_per_atom": 22.65, "magnetic_order": "none", "formation_energy_with_spin_orbit_eV_per_atom": -2.281, "band_gap_with_spin_orbit_eV": 4.07, "least_direct_gap_with_spin_orbit_eV": 4.19, "dimensions_of_bonding": 3, "is_polar": false, "nearest_neighbours_Å": {"Pb–F": 2.36, "K–F": 2.63, "K–Br": 3.39}, "neighbours": {"K": "4 F at 2.63 Å and 4 Br (2 at 3.39 and 2 at 3.55 Å) [KF₄Br₄ square antiprism]", "Pb": "4 F at 2.36 Å and 4 Br (2 at 3.54 and 2 at 3.55 Å)", "Br": "4 K (2 at 3.39 and 2 at 3.55 Å) and 4 Pb (2 at 3.54 and 2 at 3.55 Å)", "F": "2 Pb at 2.36 Å (111° apart) and 2 K at 2.63 Å"}, "shortest_distances_of_other_pairs_Å": {"K–Pb": 3.79, "Pb–Pb": 3.89}, "lowest_mixture_of_other_formulas": [{"formula": "PbF2", "space_group": "Fm-3m", "share_of_atoms": 0.6, "formation_energy_eV_per_atom": -2.557, "structure_is_from": "the Materials Project"}, {"formula": "KBr", "space_group": "Fm-3m", "share_of_atoms": 0.4, "formation_energy_eV_per_atom": -1.988, "structure_is_from": "the Materials Project"}], "energy_above_that_mixture_meV_per_atom": -21}, "structure": {"cell": {"a": 5.997, "b": 13.045, "c": 5.792}, "sites": [["K", "4c", 0, 0.1097, 0.25], ["Pb", "4c", 0, 0.4005, 0.25], ["Br", "4c", 0, 0.755, 0.25], ["F", "8e", 0.2777, 0, 0]], "relaxed_in": "r²SCAN", "before_relaxation": {"source": "a calculated one from the Open Quantum Materials Database", "space_group": "Cmcm", "cell": {"a": 5.806, "b": 12.669, "c": 5.739}, "sites": [["K", "4c", 0, 0.1144, 0.25], ["Pb", "4c", 0, 0.3955, 0.25], ["Br", "4c", 0, 0.754, 0.25], ["F", "8e", 0.2706, 0, 0]]}}, "notes_on_the_results": {"notes": ["Through its 4 Br and 4 F, Pb shares edges with 6 Pb, and corners with 4 Pb. That count leaves out K.", "The relaxed crystal is itself among the listed phases, one from our own calculations.", "No moments survive from a start with parallel spins.", "The band gap is indirect, from a point near k = (0.6, 0, 0) to a point near k = (0.32, 0, 0). At their nearest, the two edges' k-points lie 0.30 Å⁻¹ apart. The least direct gap lies at a point near k = (0.38, 0.08, 0). Here k is in the reciprocal axes of the conventional cell."]}, "run_times": {"relaxation_and_ground_state": ["The learned potential PET-MAD, first guess at the structure, which DFT may not use (10 atoms): 19 s on 4 vCPUs (AMD EPYC).", "r²SCAN single point, 3 runs (10 atoms): from 11 s (200 k-points) to 28 s (48 k-points, spin-polarised) on 4 vCPUs (Intel Xeon), summing to 52 s.", "r²SCAN relaxation (10 atoms, 48 k-points, 5 steps): 21 s on 4 vCPUs (Intel Xeon).", "r²SCAN single point with band energies, 3 runs (10 atoms, 48 k-points): from 9 s (bands at 11 k-points) to 20 s (bands at 35 k-points) on 4 vCPUs (Intel Xeon), summing to 43 s.", "r²SCAN+SOC single point with band energies, 2 runs (10 atoms, 36 k-points): 6 s (bands at 12 k-points) and 8 s (with a search for the band edges over many further k-points) on 16 vCPUs (Intel Xeon).", "Together these used 13 vCPU-minutes."]}}